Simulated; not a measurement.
{"formula": "Sr2ScCrAsO3", "space_group": "P4/nmm", "property": "orbital make-up of the electronic states", "method": {"name": "r²SCAN, with Löwdin's projections of the states", "program": "our DFT code", "known_error": "In our tests on 61 crystals, our DFT code and VASP agreed within 0.05 eV on a centre and 1 point on a share nine times in ten, but another choice of orbitals often changes a share by 10 to 60% of itself, and typically moves a centre by 0.1 eV, or by 0.3 for an early metal's d and 0.7 for a metal's p."}, "notes": ["Our DFT code projects the states on free atoms' orbitals, made orthogonal by Löwdin's method, and our own script averages over energy, so counts and shares are approximate.", "A shell's centre is the mean energy of the middle 80% of its filled states, over all its element's atoms, and its marks are the means around their 10% and 90% points. Its count includes its share of the bonds, so a formally empty shell has one too.", "What a shell has below the lowest energy that is counted, as in the 2s bands of N, O and F, is left out, so its count can be short.", "Energies are from the Fermi level, and states are counted down to −12 eV, or −17 for As 4s. A shell may have gaps between its marks, so its centre is a mean and needn't be a level. Weight in a distant band can pull a mark far out, and the centre too.", "Densities of states are of both spins, and are converged to about 5%, except beside narrow peaks and in dips. Those at the Fermi level are averaged over about 0.1 eV, so beside a steep edge they take in its tail.", "The rest of the states lies in shells that aren't named, such as most elements' outer s, or in no orbital, as between the atoms. Most metals' empty p shells aren't projected on, so their neighbours' counts and shares take in part of that weight.", "The empty d shell of Sr is projected on for the shares, and not for the counts.", "The d shells of Sr and Sc are wide enough to take in part of the neighbours' states, so their weight in the filled states and at the Fermi level can be too high.", "The remaining notes are on the crystal's structure and ground state.", "Without a U, r²SCAN can turn an insulating oxide or halide with moments into a metal.", "r²SCAN can give a metal moments that are too large, or that the real one lacks, and can choose the wrong order."], "values": {"filled_shells": {"Sc 3d": {"electrons_per_atom": 1.3, "centre_eV": -4.05, "lower_mark_eV": -4.8, "upper_mark_eV": -3.1}, "Cr 3d": {"electrons_per_atom": 5.0, "centre_eV": -1.85, "lower_mark_eV": -3.7, "upper_mark_eV": -0.4}, "As 4s": {"electrons_per_atom": 1.7, "centre_eV": -10.87, "lower_mark_eV": -11.4, "upper_mark_eV": -8.0}, "As 4p": {"electrons_per_atom": 4.2, "centre_eV": -2.8, "lower_mark_eV": -4.4, "upper_mark_eV": -0.8}, "O 2p": {"electrons_per_atom": 5.2, "centre_eV": -3.53, "lower_mark_eV": -4.6, "upper_mark_eV": -2.5}}, "states_at_the_fermi_level_per_eV_per_atom": 0.23, "mean_states_per_eV_per_atom_in_ranges_from_the_fermi_level": {"−1.5 to 0 eV": 0.29, "−0.3 to 0 eV": 0.23, "0 to 0.3 eV": 0.2, "0 to 1.5 eV": 0.083}, "shares_at_the_fermi_level_percent": {"Cr 3d": 58, "As 4p": 28, "Sr 4d": 5, "O 2p": 2, "As 4s": 1, "Sc 3d": 1, "the rest": 5}, "states_at_the_fermi_level_per_eV_per_atom_of_its_element": {"Sr 4d": 0.046, "Sc 3d": 0.01, "Cr 3d": 1.05, "As 4s": 0.02, "As 4p": 0.51, "O 2p": 0.014}}, "structure": {"origin_choice": 2, "cell": {"a": 4.063, "c": 16.152}, "sites": [["Sr", "2c", 0.25, 0.25, 0.1967], ["Sr", "2c", 0.25, 0.25, 0.4162], ["Sc", "2c", 0.25, 0.25, 0.6873], ["Cr", "2a", 0.75, 0.25, 0], ["As", "2c", 0.25, 0.25, 0.9049], ["O", "2c", 0.25, 0.25, 0.565], ["O", "4f", 0.75, 0.25, 0.2927]], "relaxed_in": "r²SCAN", "starting_structure": "a calculated one from the Open Quantum Materials Database"}, "ground_state": {"method": "r²SCAN", "program": "our DFT code", "energy_above_hull_meV_per_atom": 0, "magnetic_order": "antiferromagnetic"}, "notes_on_the_results": {"notes": ["Within 1.5 eV of the Fermi level the density of states, per eV and atom and averaged over about 0.1 eV, is highest (0.48) at −1.25 eV. It stays above half of that from −1.68 to −1.07 eV. Unaveraged, it is under 0.002, as in a gap or a very light band, from about +0.98 to +1.63 eV."]}, "run_times": {"this_property": ["Our DFT code, r²SCAN single point with density of states, 2 runs (16 atoms, 243 k-points, 1,024-point k-mesh for the density of states, spin-polarised): 78 s to 1.9 min each on 16 vCPUs (AMD EPYC).", "Of these, the runs added for the analysis of the shells (methods run: r²SCAN) used 21 vCPU-minutes.", "Of these, the runs added for the analysis of the Fermi level (methods run: r²SCAN) used 30 vCPU-minutes.", "A calculation may also rest on runs that weren't added for it."]}}